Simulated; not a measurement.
{"formula": "InGa7N8", "space_group": "Cm", "property": "thermal expansion", "method": {"name": "the quasi-harmonic approximation to first order (Grüneisen's relation), by finite displacements in r²SCAN", "program": "The DFT code for the forces and stresses, with our own scripts for the phonons and their sums", "known_error": "In our test of r²SCAN on 31 insulators without moments, mostly simple and all bonded in three dimensions, the mean coefficient near 300 K was typically 9% from the measured one, and nine in ten were within 20%, while the seven whose axes were compared, all uniaxial, were typically 1 × 10⁻⁶/K off along an axis and 4 at worst, which a crystal that expands more may exceed."}, "notes": ["The phonons are frozen waves at 3 special wavevectors, in supercells of up to 64 atoms, with the crystal pulled and pushed by up to 0.8%.", "The modes and the stiffness are kept as at 0 K, so above 300 K a real crystal's coefficient usually rises further than these do.", "The full quasi-harmonic approximation, which lets the crystal soften as it swells and here, as a simplification, takes each frequency as a straight line in the strain, tends to overshoot in insulators.", "The listed modes are at the volume of 0 K, and their Grüneisen parameters are for pressure from all sides. A single mode's is less sure than a group's, above all at a low frequency.", "Left out are defects, melting and other changes of phase, and any anharmonicity beyond the modes' shift with strain.", "A mean coefficient is over the directions, and at one temperature unless a range is named. The bulk moduli are Reuss's bound. Those at 0 and 300 K are the static lattice's at those temperatures' volumes, so they have only the softening that comes from swelling. The modes are grouped by frequency, and their Grüneisen parameters are weighted by heat capacity. Those, the thermal pressures and any compliances are at the volume of 0 K with zero-point motion, and the mean coefficient is the thermal pressure over three times the modulus there.", "Wavevectors q are in the reciprocal axes of the conventional cell.", "The remaining notes are on the crystal's structure and ground state.", "The gap in r²SCAN is typically 20 to 30% too narrow, by our tests."], "caution": "Some of these results are doubtful; see the notes after them.", "structure": {"cell": {"a": 10.509, "b": 6.455, "c": 7.669, "beta": 133.15}, "sites": [["In", "2a", 0, 0, 0], ["Ga", "2a", 0.0865, 0, 0.6668], ["Ga", "2a", 0.501, 0, 0.0054], ["Ga", "2a", 0.578, 0, 0.6665], ["Ga", "4b", 0.2498, 0.2524, 0.5026], ["Ga", "4b", 0.3363, 0.2496, 0.1729], ["N", "2a", 0.2018, 0, 0.0009], ["N", "2a", 0.2747, 0, 0.6686], ["N", "2a", 0.69, 0, 0.0039], ["N", "2a", 0.7544, 0, 0.6489], ["N", "4b", 0.0246, 0.2636, 0.1807], ["N", "4b", 0.4376, 0.2522, 0.5038]], "relaxed_in": "r²SCAN", "starting_structure": "an ordered model of a disordered alloy, made by putting other elements into a structure from the Materials Project or the Crystallography Open Database and relaxing it with the learned potential PET-OMat"}, "values": {"mean_linear_expansion_at_300_K_1e-6_per_K": 4.0, "expansion_by_axis_at_300_K_1e-6_per_K": {"a": 3.7, "b": 4.1, "c": 4.0}, "principal_expansions_at_300_K_1e-6_per_K": [3.6, 4.1, 4.3], "mean_linear_expansion_by_temperature_1e-6_per_K": {"100 K": null, "200 K": 2.6, "300 K": 4.0, "400 K": 4.8, "500 K": 5.3, "700 K": 5.8, "1000 K": 6.1, "1300 K": 6.2}, "mean_linear_expansion_from_300_to_1000_K_1e-6_per_K": 5.5, "fully_quasi_harmonic_expansion_at_300_K_1e-6_per_K": 4.1, "mean_gruneisen_parameter_at_300_K": 0.88, "mean_frequency_by_half_of_the_modes_cm-1": {"lower": 200, "upper": 608}, "gruneisen_parameter_by_half_of_the_modes": {"lower": 0.6, "upper": 1.4}, "part_of_mean_expansion_by_half_of_the_modes_1e-6_per_K": {"lower": 1.7, "upper": 2.4}, "thermal_pressure_at_300_K_MPa_per_K": 2.2, "zero_point_swelling_percent_of_volume": 0.68, "volume_at_300_K_Å3_per_atom": 11.96, "density_at_300_K_g_per_cm3": 6.2, "static_bulk_modulus_GPa": 187, "bulk_modulus_at_0_K_GPa": 182, "bulk_modulus_at_300_K_GPa": 181, "heat_capacity_at_constant_pressure_at_300_K_J_per_K_mol_atoms": 18.0, "specific_heat_at_300_K_J_per_g_K": 0.402, "calculated_wavevectors": [{"at": "q = (0, 0, 1/4)", "percent_of_zone": 25.0, "modes_as_cm-1_and_gruneisen_parameter": [[56, 0.1], [57, -0.2], [104, 1.0], [116, -0.4], [127, 0.0], [141, -0.2], [145, 0.2], [157, 0.4], [162, 0.2], [162, 0.0], [168, 0.2], [180, 0.21], [183, 0.42], [192, 0.5], [193, 0.52], [197, 0.37], [234, 0.84], [267, 0.99], [293, 1.15], [306, 1.09], [311, 1.15], [311, 1.03], [315, 1.11], [318, 1.13], [511, 1.62], [523, 1.63], [534, 1.67], [542, 1.62], [549, 1.61], [552, 1.61], [558, 1.52], [563, 1.52], [574, 1.55], [575, 1.43], [590, 1.41], [591, 1.45], [601, 1.39], [603, 1.42], [617, 1.41], [632, 1.39], [650, 1.34], [656, 1.33], [662, 1.31], [672, 1.3], [674, 1.31], [679, 1.22], [688, 1.16], [717, 1.19]]}, {"at": "q = (1/2, 1/2, −1/4)", "percent_of_zone": 50.0, "modes_as_cm-1_and_gruneisen_parameter": [[103, -0.1], [111, 0.1], [125, 0.0], [133, 0.1], [140, 0.2], [151, 0.4], [161, 0.3], [163, 0.3], [172, 0.45], [182, 0.48], [189, 0.4], [194, 0.59], [200, 0.93], [207, 0.68], [208, 0.69], [214, 0.75], [232, 0.82], [258, 1.09], [260, 1.08], [277, 1.15], [288, 1.12], [292, 1.16], [294, 1.12], [298, 1.15], [525, 1.65], [536, 1.6], [541, 1.6], [548, 1.57], [553, 1.6], [561, 1.55], [563, 1.54], [572, 1.53], [579, 1.45], [583, 1.46], [593, 1.38], [598, 1.38], [607, 1.45], [613, 1.39], [624, 1.41], [634, 1.37], [645, 1.34], [656, 1.33], [662, 1.29], [669, 1.28], [675, 1.26], [685, 1.18], [694, 1.2], [702, 1.2]]}, {"at": "q = (1, 0, −1/4)", "percent_of_zone": 25.0, "modes_as_cm-1_and_gruneisen_parameter": [[105, -0.2], [119, 0.2], [122, 0.0], [137, 0.4], [143, 0.4], [147, 0.1], [153, 0.3], [163, 0.1], [167, 0.2], [168, 0.3], [172, 0.45], [179, 0.47], [198, 0.52], [206, 0.46], [217, 0.94], [224, 1.14], [231, 0.79], [233, 1.11], [275, 0.95], [280, 1.01], [293, 1.2], [294, 1.19], [304, 1.13], [308, 1.1], [525, 1.63], [539, 1.6], [543, 1.62], [546, 1.62], [546, 1.56], [558, 1.57], [564, 1.52], [572, 1.48], [573, 1.56], [579, 1.47], [584, 1.34], [593, 1.43], [598, 1.36], [610, 1.43], [619, 1.43], [635, 1.4], [644, 1.35], [646, 1.35], [667, 1.29], [673, 1.22], [676, 1.28], [687, 1.18], [692, 1.21], [702, 1.23]]}]}, "ground_state": {"method": "r²SCAN", "program": "dft", "energy_above_hull_meV_per_atom": 30, "magnetic_order": "none"}, "notes_on_the_results": {"notes": ["As a check, a set that samples the zone more coarsely (one special wavevector, in a supercell of 32 atoms) gives a mean coefficient of 4.0 × 10⁻⁶/K and a mean Grüneisen parameter of 0.89. In one direction the two sets' coefficients differ by up to 0.8 × 10⁻⁶/K. Both sets were chosen by the learned potentials PET-OMAD and PET-MAD, which give 4.3 and 4.3 × 10⁻⁶/K for the mean coefficient, on structures that the potentials relaxed and DFT didn't.", "At 100 K these wavevectors give a mean coefficient of 0.8 × 10⁻⁶/K, which may be far off and isn't counted as a result, since they stand poorly for the lowest modes.", "In the coarser set of wavevectors, the Grüneisen parameters of the groups of modes differ by up to 0.02, and their mean frequencies by up to 1%.", "Modes with a negative Grüneisen parameter cancel under 1% of what the rest adds to the mean coefficient. In the coarser set that share is 2%.", "In so low a symmetry the expansion's principal directions needn't be the cell's axes. That of the lowest coefficient lies at 2° to a, 90° to b and 49° to c, and that of the highest at 88° to a, 90° to b and 41° to c. At the rate that holds at 300 K, β changes by −0.02° for each 1000 K.", "In DFT the crystal has no imaginary mode at the wavevectors that were calculated for these numbers, near the volume that zero-point motion gives it. It is stable throughout the zone in the learned potentials PET-OMAD, PET-MAD and PET-OMat, on structures that the potentials relaxed and DFT didn't.", "A separate calculation of its harmonic spectrum, by frozen waves, found no imaginary mode at its own wavevectors."]}, "run_times": {"this_property": ["The learned potential PET-OMAD, relaxation, and quasi-harmonic phonons in supercells (16-atom unit cell): 64 s on 16 vCPUs (Intel Xeon).", "The learned potential PET-MAD, relaxation, and quasi-harmonic phonons in supercells (16-atom unit cell): 2.0 min on 16 vCPUs (AMD EPYC).", "The learned potential PET-OMat, relaxation, and quasi-harmonic phonons in supercells (16-atom unit cell): 78 s on 16 vCPUs (AMD EPYC).", "r²SCAN single point, 84 runs (16 atoms, 108 k-points): 16 to 27 s each on 4 vCPUs (AMD EPYC), summing to 31 min.", "r²SCAN single point, 1216 runs: from 14 s (32 atoms, 64 k-points) to 87 s (64 atoms, 45 k-points) on 16 vCPUs (AMD EPYC), summing to 16 h.", "Together these used 252 vCPU-hours."]}}